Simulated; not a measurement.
{"series": "added X (11.9 per nm², or 3/4 for each (1×1) cell of the unreconstructed face), on Ru(0001), with a quarter layer of O in hcp hollows (2×2)", "what_changes": "the halogen X", "about": "These values are gathered from the members' own records, and the series may have further members that aren't given here. A pair of members is compared in the methods that have both. The methods disagree on it if two put it in opposite orders, each by more than any stated margin, and it's otherwise too close to tell if one is within that margin. Signs are counted likewise. A percentage is null where the mean size is within the margin. Agreement between methods doesn't show that they're right.", "quantities": [{"quantity": "the mean energy of 1/2 X₂(g) → X(surface), in eV", "methods_and_checks": ["r²SCAN+rVV10, on the lowest structures that a search on learned potentials and DFT's relaxations found. A mean or a change counts from the starting surface. RPBE and rev-vdW-DF2 are single points on the r²SCAN+rVV10 structures and lattice, and of those only rev-vdW-DF2 has dispersion. The cell keeps the untreated lattice, so a modified layer can be strained. Energies have no zero-point, thermal or spin–orbit terms, and none is a barrier. Against measurements, r²SCAN+rVV10 overbound atoms on metals by a mean 12% of their bonds (28% for halogens), where RPBE erred by 5%, and its shifts of levels were off by 38%. Both missed our marks."], "members": [{"member": "F", "note": "Back bonds broken in the cell: 11. Added atoms that lie beneath a neighbour: 2. The starting surface's adsorbed O counts among its own atoms, so an O's hop to another site also breaks back bonds. Atoms other than H, N, O, S and halogens that lie over 1.2 Å from the starting places that they best match: 1 Ru (up to 6.9 Å; 1 lifted by over 1.5 Å, and at most 3.2). New bonds among the surface's own atoms: 1 Ru–O.", "r²SCAN+rVV10": -2.81, "RPBE": -2.28, "rev-vdW-DF2": -2.57}, {"member": "Cl", "note": "Back bonds broken in the cell: 15. Added atoms that lie beneath a neighbour: 4. The starting surface's adsorbed O counts among its own atoms, so an O's hop to another site also breaks back bonds. Atoms other than H, N, O, S and halogens that lie over 1.2 Å from the starting places that they best match: 2 Ru (up to 4.5 Å; 2 lifted by over 1.5 Å, and at most 3.1). New bonds among the surface's own atoms: 1 Ru–O.", "r²SCAN+rVV10": -1.45, "RPBE": -0.76, "rev-vdW-DF2": -1.26}], "agreement": {"margin": 0.03, "all methods": {"on_each_member's_sign": {"agree": 2, "disagree": 0}, "on_each_pair's_order": {"agree": 1, "disagree": 0}}, "RPBE against r²SCAN+rVV10": {"on_each_member's_sign": {"agree": 2, "disagree": 0}, "on_each_pair's_order": {"agree": 1, "disagree": 0}, "mean_difference": 0.61, "mean_absolute_difference_as_percent_of_the_mean_size": 28.6, "mean_absolute_difference_in_changes_between_members_as_percent_of_their_mean_size": 11.8}, "rev-vdW-DF2 against r²SCAN+rVV10": {"on_each_member's_sign": {"agree": 2, "disagree": 0}, "on_each_pair's_order": {"agree": 1, "disagree": 0}, "mean_difference": 0.215, "mean_absolute_difference_as_percent_of_the_mean_size": 10.1, "mean_absolute_difference_in_changes_between_members_as_percent_of_their_mean_size": 3.7}}}, {"quantity": "the change of the work function, in eV", "methods_and_checks": ["r²SCAN+rVV10, on the lowest structures that a search on learned potentials and DFT's relaxations found. A mean or a change counts from the starting surface. RPBE and rev-vdW-DF2 are single points on the r²SCAN+rVV10 structures and lattice, and of those only rev-vdW-DF2 has dispersion. The cell keeps the untreated lattice, so a modified layer can be strained. Energies have no zero-point, thermal or spin–orbit terms, and none is a barrier. Against measurements, r²SCAN+rVV10 overbound atoms on metals by a mean 12% of their bonds (28% for halogens), where RPBE erred by 5%, and its shifts of levels were off by 38%. Both missed our marks. A rebuilt layer's shift of levels depends on the structure that its search ended in, which all the methods share. In 76 such layers a second search moved it by a mean 22% (0.24 eV) in r²SCAN+rVV10, and by up to 2 eV, with a change of sign. It moved 78 plain overlayers' shifts by a mean 4%, and seven of those by 0.05 to 0.5 eV."], "members": [{"member": "F", "r²SCAN+rVV10": 2.53, "RPBE": 2.38, "rev-vdW-DF2": 2.29}, {"member": "Cl", "r²SCAN+rVV10": 1.32, "RPBE": 1.25, "rev-vdW-DF2": 1.05}], "agreement": {"margin": 0.03, "all methods": {"on_each_member's_sign": {"agree": 2, "disagree": 0}, "on_each_pair's_order": {"agree": 1, "disagree": 0}}, "RPBE against r²SCAN+rVV10": {"on_each_member's_sign": {"agree": 2, "disagree": 0}, "on_each_pair's_order": {"agree": 1, "disagree": 0}, "mean_difference": -0.11, "mean_absolute_difference_as_percent_of_the_mean_size": 5.7, "mean_absolute_difference_in_changes_between_members_as_percent_of_their_mean_size": 6.6}, "rev-vdW-DF2 against r²SCAN+rVV10": {"on_each_member's_sign": {"agree": 2, "disagree": 0}, "on_each_pair's_order": {"agree": 1, "disagree": 0}, "mean_difference": -0.255, "mean_absolute_difference_as_percent_of_the_mean_size": 13.2, "mean_absolute_difference_in_changes_between_members_as_percent_of_their_mean_size": 2.5}}}, {"quantity": "the energy to take off RuO₂X₂(g), in eV", "methods_and_checks": ["r²SCAN+rVV10. Each value is one local removal from the lowest structure that a search found, with ligands from within 5 Å. What stays behind was only relaxed, so a value is an upper bound, and can jump by several eV between members with the atom that was within reach and how well its hole heals. All the methods share those structures, so their agreement doesn't make such a jump a trend in etching. None has been checked against a measurement. RPBE and rev-vdW-DF2 are single points on the r²SCAN+rVV10 structures and lattice, and of those only rev-vdW-DF2 has dispersion. The cell keeps the untreated lattice, so a modified layer can be strained. Energies have no zero-point, thermal or spin–orbit terms, and none is a barrier."], "members": [{"member": "F", "note": "Bonds cut: 5 Ru–O, 9 Ru–Ru and 1 Ru–F. It had 1 of its 4 ligands, and took 3 from other atoms.", "r²SCAN+rVV10": 6.19, "RPBE": 3.67, "rev-vdW-DF2": 5.58}, {"member": "Cl", "note": "Bonds cut: 1 Ru–Ru, 5 Ru–Cl and 6 Ru–O. It had 3 of its 4 ligands, but by the net change it left 1 of those behind, and took 2 from other atoms.", "r²SCAN+rVV10": 3.94, "RPBE": 1.14, "rev-vdW-DF2": 3.27}], "agreement": {"margin": 0.03, "all methods": {"on_each_member's_sign": {"agree": 2, "disagree": 0}, "on_each_pair's_order": {"agree": 1, "disagree": 0}}, "RPBE against r²SCAN+rVV10": {"on_each_member's_sign": {"agree": 2, "disagree": 0}, "on_each_pair's_order": {"agree": 1, "disagree": 0}, "mean_difference": -2.66, "mean_absolute_difference_as_percent_of_the_mean_size": 52.5, "mean_absolute_difference_in_changes_between_members_as_percent_of_their_mean_size": 12.4}, "rev-vdW-DF2 against r²SCAN+rVV10": {"on_each_member's_sign": {"agree": 2, "disagree": 0}, "on_each_pair's_order": {"agree": 1, "disagree": 0}, "mean_difference": -0.64, "mean_absolute_difference_as_percent_of_the_mean_size": 12.6, "mean_absolute_difference_in_changes_between_members_as_percent_of_their_mean_size": 2.7}}}, {"quantity": "the energy to take off RuOX₄(g), in eV", "methods_and_checks": ["r²SCAN+rVV10. Each value is one local removal from the lowest structure that a search found, with ligands from within 5 Å. What stays behind was only relaxed, so a value is an upper bound, and can jump by several eV between members with the atom that was within reach and how well its hole heals. All the methods share those structures, so their agreement doesn't make such a jump a trend in etching. None has been checked against a measurement. RPBE and rev-vdW-DF2 are single points on the r²SCAN+rVV10 structures and lattice, and of those only rev-vdW-DF2 has dispersion. The cell keeps the untreated lattice, so a modified layer can be strained. Energies have no zero-point, thermal or spin–orbit terms, and none is a barrier."], "members": [{"member": "F", "note": "Bonds cut: 1 Ru–O and 2 Ru–F. It had 5 of its 5 ligands already.", "r²SCAN+rVV10": 3.18, "RPBE": 1.0, "rev-vdW-DF2": 2.42}, {"member": "Cl", "note": "Bonds cut: 1 Ru–Ru, 5 Ru–Cl and 3 Ru–O. It had 5 of its 5 ligands, but by the net change it left 1 of those behind, and took 1 from other atoms. Its own record lists a doubt.", "r²SCAN+rVV10": 3.4, "RPBE": 0.69, "rev-vdW-DF2": 2.83}], "agreement": {"margin": 0.03, "all methods": {"on_each_member's_sign": {"agree": 2, "disagree": 0}, "on_each_pair's_order": {"agree": 0, "disagree": 1}}, "RPBE against r²SCAN+rVV10": {"on_each_member's_sign": {"agree": 2, "disagree": 0}, "on_each_pair's_order": {"agree": 0, "disagree": 1}, "mean_difference": -2.45, "mean_absolute_difference_as_percent_of_the_mean_size": 74.3, "mean_absolute_difference_in_changes_between_members_as_percent_of_their_mean_size": 240.9}, "rev-vdW-DF2 against r²SCAN+rVV10": {"on_each_member's_sign": {"agree": 2, "disagree": 0}, "on_each_pair's_order": {"agree": 1, "disagree": 0}, "mean_difference": -0.665, "mean_absolute_difference_as_percent_of_the_mean_size": 20.2, "mean_absolute_difference_in_changes_between_members_as_percent_of_their_mean_size": 86.4}}}]}